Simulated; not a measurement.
{"formula": "YVIr2Sb2", "space_group": "Pmn2_1", "property": "Bader charges", "method": {"name": "r²SCAN, with Bader's analysis of the density", "program": "our DFT code", "known_error": "In our tests on over 100 crystals, our DFT code's and VASP's mean charges of an element differed by 0.01 e in the median, and by about 0.3 e at most, in perchlorates, where our DFT code's match a calculation with all the electrons."}, "notes": ["Sites are numbered by element in the order of the structure's list, and are given only where an element's atoms differ by 0.05 e or more.", "A Bader charge is not an oxidation state: in a salt it's usually smaller, and in an alloy it also counts how the atoms share the space.", "Our own script averages the atoms' charges, and gives any maximum of the density on a bond between two like atoms of a non-metal or metalloid to those atoms.", "The values leave out spin–orbit coupling."], "caution": "The crystal's structure or ground state is in some doubt; see the notes after the results.", "structure": {"cell": {"a": 4.457, "b": 8.904, "c": 6.285}, "sites": [["Y", "2a", 0, 0.1241, 0], ["V", "2a", 0, 0.6162, 0.0231], ["Ir", "2a", 0, 0.3937, 0.2794], ["Ir", "2a", 0, 0.8394, 0.2274], ["Sb", "2a", 0, 0.1326, 0.4945], ["Sb", "2a", 0, 0.6234, 0.534]], "relaxed_in": "r²SCAN", "starting_structure": "a calculated one from the Open Quantum Materials Database"}, "values": {"mean_charges_e": {"Y": 1.69, "V": 1.27, "Ir": -1.5, "Sb": 0.02}, "charges_of_unlike_sites_e": {"Ir1": -1.46, "Ir2": -1.53, "Sb1": -0.13, "Sb2": 0.17}, "mean_basin_volumes_Å3": {"Y": 14.8, "V": 11.3, "Ir": 24.9, "Sb": 24.4}}, "ground_state": {"method": "r²SCAN", "program": "our DFT code", "energy_above_hull_meV_per_atom": 56, "magnetic_order": "none"}, "notes_on_the_results": {"notes": ["The remaining notes are on the crystal's structure and ground state.", "Without spin–orbit coupling, a narrow gap in r²SCAN of a compound of Sb, Te, Hg or Tl can be too wide as well as too narrow."]}, "run_times": {"this_property": ["Our DFT code, r²SCAN single point with Bader charges (12 atoms, 144 k-points): 43 s on 4 vCPUs (AMD EPYC)."]}}